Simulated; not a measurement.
{"formula": "TaBr2Cl2", "space_group": "Immm", "property": "relaxed structure and formation energy", "method": {"name": "r²SCAN+rVV10", "program": "dft", "known_error": "On crystals of molecules or chains in our tests, it missed measured formation enthalpies by 0.07 eV per atom and volumes by 3% on average. Its competing phases and elements may have used any of our builds. Put on one zero, their energies agreed within 0.13 meV per atom in nine of ten, but about one magnetic run in fifty ended in another state."}, "notes": ["The values with spin–orbit coupling rest on a further run, with no atom moved. All the others leave it out.", "The hull is built from a list of measured and predicted phases of these elements, in the same method. Most of those were relaxed by a learned potential and then loosely by DFT, which in a few left the potential's cell as it was.", "In our tests the cohesive energies of 22 transition metals missed by 0.4 eV per atom on average, and a compound carries its elements' errors in proportion.", "A label such as Br1 counts that element's sites, in the structure's order.", "The formation energy is relative to bcc Ta, solid Br₂ and Cl₂ molecules.", "Our list of phases has no other structure of this formula, so none was compared.", "The gap of a halide in r²SCAN+rVV10 is typically 25 to 35% too narrow, by our tests."], "values": {"formation_energy_eV_per_atom": -1.35, "energy_above_hull_meV_per_atom": 0, "cohesive_energy_eV_per_atom": 4.14, "band_gap_eV": 1.42, "gap_is_direct": false, "least_direct_gap_eV": 1.44, "density_g_per_cm3": 5.15, "volume_Å3_per_atom": 26.56, "magnetic_order": "none", "formation_energy_with_spin_orbit_eV_per_atom": -1.346, "band_gap_with_spin_orbit_eV": 1.39, "least_direct_gap_with_spin_orbit_eV": 1.41, "dimensions_of_bonding": 1, "is_polar": false, "nearest_neighbours_Å": {"Ta–Cl": 2.31, "Ta–Br": 2.56}, "neighbours": {"Ta": "2 Cl at 2.31 Å (171° apart), 4 Br (2 at 2.56 and 2 at 2.68 Å) and 1 Ta at 3.01 Å [TaCl₂Br₄ octahedron, angles 83 to 108°]", "Br1": "2 Ta at 2.56 Å (72° apart)", "Br2": "2 Ta at 2.68 Å (97° apart)", "Cl": "1 Ta at 2.31 Å"}, "lowest_mixture_of_other_formulas": [{"formula": "TaBr5", "space_group": "Pnma", "share_of_atoms": 0.48, "formation_energy_eV_per_atom": -1.05, "structure_is_from": "the Materials Project"}, {"formula": "Ta2Cl5", "space_group": "Ia-3d", "share_of_atoms": 0.28, "formation_energy_eV_per_atom": -1.591, "structure_is_from": "the Materials Project"}, {"formula": "TaCl5", "space_group": "C2/m", "share_of_atoms": 0.24, "formation_energy_eV_per_atom": -1.654, "structure_is_from": "the Materials Project"}], "energy_above_that_mixture_meV_per_atom": -3}, "structure": {"cell": {"a": 7.018, "b": 8.089, "c": 9.356}, "sites": [["Ta", "4e", 0.2145, 0, 0], ["Br", "4i", 0, 0, 0.2214], ["Br", "4j", 0.5, 0, 0.1905], ["Cl", "8n", 0.2404, 0.2844, 0]], "relaxed_in": "r²SCAN+rVV10", "before_relaxation": {"source": "a calculated one from the Alexandria database", "space_group": "Immm", "cell": {"a": 7.116, "b": 8.77, "c": 10.525}, "sites": [["Ta", "4e", 0.215, 0, 0], ["Br", "4i", 0, 0, 0.1982], ["Br", "4j", 0.5, 0, 0.1697], ["Cl", "8n", 0.2397, 0.2635, 0]]}}, "notes_on_the_results": {"notes": ["DFT reaches this structure both by itself and after a learned potential has taken the relaxation's first steps. No distortion of lower symmetry was looked for, except any that an order of spins or orbitals brings, so the crystal may be unstable against one.", "Through its 4 Br and 2 Cl, Ta shares edges with 2 Ta.", "The strongest bonds, judged by their lengths, form chains, and the shortest contact between those is Cl–Cl at 3.49 Å.", "No moments survive from a start with parallel spins.", "The band gap is indirect, from a point near k = (0.11, 0.06, 0.5) to Γ. The least direct gap lies at Γ. Here k is in the reciprocal axes of the conventional cell."]}, "run_times": {"relaxation_and_ground_state": ["The learned potential PET-MAD, first guess at the structure, which DFT may not use (10 atoms): 14 s on 4 vCPUs (Intel Xeon).", "r²SCAN+rVV10 single point, 3 runs (10 atoms): from 13 s (3×3×3 k-mesh) to 37 s (32 k-points, spin-polarised) on 4 vCPUs (Intel Xeon), summing to 66 s.", "r²SCAN+rVV10 relaxation, 3 runs (10 atoms): from 5 s (3×3×3 k-mesh, 2 steps) to 19 s (45 k-points, 8 steps) on 4 vCPUs, summing to 40 s.", "r²SCAN+rVV10 relaxation (10 atoms, 144 k-points, 2 steps): 4 s on 16 vCPUs (AMD EPYC).", "r²SCAN+rVV10 single point with band energies (10 atoms, 45 k-points, bands at 52 k-points): 7 s on 16 vCPUs (Intel Xeon).", "r²SCAN+rVV10 single point with band energies (10 atoms, 45 k-points, bands at 21 k-points): 19 s on 4 vCPUs (Intel Xeon).", "r²SCAN+rVV10+SOC single point with band energies (10 atoms, 3×3×3 k-mesh, bands at 12 k-points): 12 s on 16 vCPUs (Intel Xeon).", "Together these used 15 vCPU-minutes."]}}